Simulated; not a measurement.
{"formula": "Ti2Nb3Zn3", "space_group": "Pmmm", "property": "magnetic moments under pressure", "method": {"name": "r²SCAN, from cells of slightly less and more volume with the shape and atoms relaxed, at 0 K", "program": "dft", "known_error": "In our tests of r²SCAN on three strongly magnetic metals, the net moment's fall with pressure was within 12% of the measured one in two of them, but three times too small in YFe₂, and in 29 crystals whose d ln m/d ln V was 1 or more, another meta-GGA found no magnetic order in half, and typically differed by a factor of two in the rest."}, "caution": "The crystal's structure or ground state is in some doubt; see the notes after the results.", "values": {"log_moment_slope_with_log_volume": 13.4, "hydrostatic_bulk_modulus_GPa": 139}, "structure": {"cell": {"a": 3.871, "b": 4.11, "c": 8.111}, "sites": [["Ti", "2q", 0, 0, 0.2546], ["Nb", "1e", 0, 0.5, 0], ["Nb", "2t", 0.5, 0.5, 0.2573], ["Zn", "1b", 0.5, 0, 0], ["Zn", "1d", 0.5, 0, 0.5], ["Zn", "1g", 0, 0.5, 0.5]], "relaxed_in": "r²SCAN", "starting_structure": "a calculated one from the Alexandria database"}, "ground_state": {"method": "r²SCAN", "program": "dft", "energy_above_hull_meV_per_atom": 61, "magnetic_order": "antiferromagnetic", "kind_of_order_is_decided_in_this_method": false}, "notes_on_the_results": {"notes": ["With 2% less and more volume (steps of 0.02 in ln V), and the shape and atoms relaxed, in the same magnetic order, the pressure changes by +2.89 and −2.66 GPa, which is a bulk modulus of 139 GPa. Each 1% of volume changes a by 0.33%, b by 0.35% and c by 0.32%.", "The integral of the spin density's size, which is 0.10 μB per atom, changes by −28.67% when squeezed and by +24.75% when stretched, so d ln m/d ln V is 13.35.", "The remaining notes are on the crystal's structure and ground state.", "The magnetic order is undecided, since the lowest states are too close to rank with confidence. Only some starts reach its moments, and DFT often gives such a metal moments that the real one lacks, so this one's may not be real."]}, "run_times": {"this_property": ["r²SCAN relaxation in a fixed cell, 8 runs (16 atoms, 350 k-points, spin-polarised): from 33 s (2 steps) to 2.8 min (3 steps) on 16 vCPUs, summing to 15 min."]}}